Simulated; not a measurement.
{"formula": "Sn2BiSb", "space_group": "R-3m", "property": "Bader charges", "method": {"name": "r²SCAN+rVV10, with Bader's analysis of the density", "program": "our DFT code", "known_error": "In our tests on over 100 crystals, our DFT code's and VASP's mean charges of an element differed by 0.01 e in the median, and by about 0.3 e at most, in perchlorates, where our DFT code's match a calculation with all the electrons."}, "notes": ["A Bader charge is not an oxidation state: in a salt it's usually smaller, and in an alloy it also counts how the atoms share the space.", "Our own script averages the atoms' charges, and gives any maximum of the density on a bond between two like atoms of a non-metal or metalloid to those atoms.", "Electrons between the atoms, as in an electride, count as an atom's unless the density has a maximum there.", "The values leave out spin–orbit coupling."], "values": {"mean_charges_e": {"Sn": 0.27, "Bi": -0.19, "Sb": -0.35}, "mean_basin_volumes_Å3": {"Sn": 26.8, "Bi": 33.2, "Sb": 31.7}}, "structure": {"cell": {"a": 4.363, "c": 21.571}, "sites": [["Sn", "6c", 0, 0, 0.247], ["Bi", "3a", 0, 0, 0], ["Sb", "3b", 0, 0, 0.5]], "relaxed_in": "r²SCAN+rVV10", "starting_structure": "a calculated one from the Alexandria database"}, "ground_state": {"method": "r²SCAN+rVV10", "program": "our DFT code", "energy_above_hull_meV_per_atom": 40, "magnetic_order": "none"}, "run_times": {"this_property": ["Our DFT code, r²SCAN+rVV10 single point with Bader charges (4 atoms, 2,025 k-points): 13 s on 4 vCPUs (AMD EPYC)."]}}